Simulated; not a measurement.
{"formula": "BaSrPd4Sn2", "space_group": "P-6m2", "property": "Bader charges", "method": {"name": "r²SCAN, with Bader's analysis of the density", "program": "our DFT code", "known_error": "In our tests on over 100 crystals, our DFT code's and VASP's mean charges of an element differed by 0.01 e in the median, and by about 0.3 e at most, in perchlorates, where our DFT code's match a calculation with all the electrons."}, "notes": ["A Bader charge is not an oxidation state: in a salt it's usually smaller, and in an alloy it also counts how the atoms share the space.", "Our own script averages the atoms' charges, and gives any maximum of the density on a bond between two like atoms of a non-metal or metalloid to those atoms.", "Electrons between the atoms, as in an electride, count as an atom's unless the density has a maximum there.", "The values leave out spin–orbit coupling."], "values": {"mean_charges_e": {"Ba": 1.3, "Sr": 1.43, "Pd": -0.74, "Sn": 0.11}, "mean_basin_volumes_Å3": {"Ba": 29.0, "Sr": 20.4, "Pd": 24.3, "Sn": 26.7}}, "structure": {"cell": {"a": 4.617, "c": 10.828}, "sites": [["Ba", "1a", 0, 0, 0], ["Sr", "1d", "1/3", "2/3", 0.5], ["Pd", "2g", 0, 0, 0.3031], ["Pd", "2h", "1/3", "2/3", 0.2141], ["Sn", "2i", "2/3", "1/3", 0.2592]], "relaxed_in": "r²SCAN", "starting_structure": "a calculated one from the Open Quantum Materials Database"}, "ground_state": {"method": "r²SCAN", "program": "our DFT code", "energy_above_hull_meV_per_atom": 19, "magnetic_order": "none"}, "run_times": {"this_property": ["Our DFT code, r²SCAN single point with Bader charges (8 atoms, 605 k-points): 21 s on 4 vCPUs (AMD EPYC)."]}}